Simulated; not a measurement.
{"formula": "SrZrSe3", "space_group": "Pnma", "property": "band gap", "method": {"name": "HSE06, without phonons or spin–orbit coupling, but for the values that name the coupling", "program": "dft"}, "values": {"band_gap_eV": 0.75, "gap_type": "direct", "valence_top_at": "Γ", "conduction_bottom_at": "Γ", "least_direct_gap_eV": 0.75, "band_gap_with_spin_orbit_eV": 0.71}, "structure": {"cell": {"a": 8.955, "b": 3.968, "c": 14.495}, "sites": [["Sr", "4c", 0.0619, 0.25, 0.1782], ["Zr", "4c", 0.3293, 0.25, 0.9429], ["Se", "4c", 0.2082, 0.25, 0.7813], ["Se", "4c", 0.3398, 0.25, 0.5139], ["Se", "4c", 0.4815, 0.25, 0.108]], "relaxed_in": "r²SCAN+rVV10", "starting_structure": "a calculated one from the Materials Project"}, "ground_state": {"method": "r²SCAN+rVV10", "program": "dft", "energy_above_hull_meV_per_atom": 0, "band_gap_eV": 0.39, "magnetic_order": "none"}, "notes_on_the_results": {"notes": ["The gap with spin–orbit coupling is HSE06's, less the 0.04 eV that the coupling takes from the gap in r²SCAN on this structure."], "on_the_method": {"known_error": "In our tests on 27 semiconductors to which it gave under 1 eV, HSE06 missed the measured gap by 0.2 eV on average."}}, "run_times": {"this_property": ["HSE06 single point (20 atoms, 32 k-points): 35 s on 32 vCPUs (AMD EPYC).", "r²SCAN single point, 2 runs (20 atoms): 16 s (20 k-points) and 39 s (84 k-points) on 4 vCPUs (AMD EPYC).", "r²SCAN single point with band energies (20 atoms, 48 k-points, bands at 81 k-points): 24 s on 16 vCPUs (AMD EPYC).", "r²SCAN single point with band energies (20 atoms, 48 k-points, bands at 4 k-points): 22 s on 4 vCPUs (AMD EPYC).", "r²SCAN+SOC single point with band energies (20 atoms, 36 k-points, with a search for the band edges over many further k-points): 50 s on 16 vCPUs (AMD EPYC).", "Together these used 44 vCPU-minutes.", "Of these, the runs added for a study of the band edges with spin–orbit coupling (methods run: r²SCAN, r²SCAN+SOC) used 25 vCPU-minutes.", "A calculation may also rest on runs that weren't added for it."]}}